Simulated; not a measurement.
{"formula": "SrMgCu4", "space_group": "F-43m", "property": "Bader charges", "method": {"name": "r²SCAN, with Bader's analysis of the density", "program": "our DFT code", "known_error": "In our tests on over 100 crystals, our DFT code's and VASP's mean charges of an element differed by 0.01 e in the median, and by about 0.3 e at most, in perchlorates, where our DFT code's match a calculation with all the electrons."}, "notes": ["A Bader charge is not an oxidation state: in a salt it's usually smaller, and in an alloy it also counts how the atoms share the space.", "Our own script averages the atoms' charges, and gives any maximum of the density on a bond between two like atoms of a non-metal or metalloid to those atoms.", "Electrons between the atoms, as in an electride, count as an atom's unless the density has a maximum there."], "structure": {"cell": {"a": 7.349}, "sites": [["Sr", "4a", 0, 0, 0], ["Mg", "4c", 0.25, 0.25, 0.25], ["Cu", "16e", 0.6228, 0.6228, 0.6228]], "relaxed_in": "r²SCAN", "starting_structure": "a calculated one from the Alexandria database"}, "values": {"mean_charges_e": {"Sr": 1.2, "Mg": 1.43, "Cu": -0.66}, "mean_basin_volumes_Å3": {"Sr": 17.0, "Mg": 7.7, "Cu": 18.6}}, "ground_state": {"method": "r²SCAN", "program": "our DFT code", "energy_above_hull_meV_per_atom": 89, "magnetic_order": "none"}, "run_times": {"this_property": ["Our DFT code, r²SCAN single point with Bader charges (6 atoms, 1,024 k-points): 20 s on 4 vCPUs (Intel Xeon)."]}}